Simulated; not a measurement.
{"formula": "CsKTlCl3", "space_group": "P2_1/m", "property": "refractive index and optical absorption", "method": {"name": "r²SCAN+rVV10 by independent particles, moved to HSE06's gap, without excitons, local fields, phonons or spin–orbit coupling", "program": "dft", "known_error": "In our tests on 54 crystals with direct gaps over 1.2 eV, it missed the refractive index measured below the gap by 3% on average, while Abbe numbers were about a quarter too high, and absorption near the edge was often only half the measured."}, "notes": ["If p, d or f levels of Tl form a band edge, spin–orbit coupling mixes them, which can brighten a weak or forbidden transition, though not one that parity forbids, and can shrink the spread between polarisations.", "The onsets share the error of HSE06's gap. In our tests on ten halides of Tl or Pb, HSE06 without spin–orbit coupling missed the measured gap by 0.3 eV on average, either way.", "In our tests on five halides of Tl or Pb, HSE06's gap with the coupling was 0.4 to 1.0 eV narrower than the measured one.", "Coordinates of k are in the reciprocal axes of the conventional cell.", "The remaining notes are on the crystal's structure and ground state.", "Without spin–orbit coupling, the gap in r²SCAN+rVV10 of a halide of Tl or Pb is typically about 10% too narrow.", "With spin–orbit coupling a gap in r²SCAN+rVV10 is usually too narrow, so it needn't be nearer the real one than the gap without."], "caution": "Some of these results are doubtful; see the notes after them.", "values": {"refractive_index_at_long_wavelengths": 1.74, "electronic_permittivity": 3.02, "refractive_index_at_589_nm": 1.78, "refractive_index_at_589_nm_by_polarisation": {"along b": 1.76, "nearly perpendicular to the bc plane": 1.77, "at 4° from c": 1.8}, "birefringence_at_long_wavelengths": 0.034, "birefringence_at_589_nm": 0.035, "abbe_number": 27, "onset_of_direct_absorption_at_1_per_μm_eV": 4.3, "onset_above_band_gap_eV": 0.03, "onset_of_direct_absorption_at_10_per_μm_eV": 4.32, "direct_absorption_at_589_nm_per_μm": 0, "efficiency_of_an_ideal_solar_cell_0.5_μm_thick_by_direct_absorption_percent": 0.0}, "structure": {"cell": {"a": 7.986, "b": 4.397, "c": 12.03, "beta": 102.99}, "sites": [["Cs", "2e", 0.1581, 0.25, 0.2012], ["K", "2e", 0.735, 0.25, 0.451], ["Tl", "2e", 0.3676, 0.25, 0.8575], ["Cl", "2e", 0.0592, 0.25, 0.6556], ["Cl", "2e", 0.54, 0.25, 0.6477], ["Cl", "2e", 0.7663, 0.25, 0.0087]], "relaxed_in": "r²SCAN+rVV10", "starting_structure": "a calculated one from the Alexandria database"}, "ground_state": {"method": "r²SCAN+rVV10", "program": "dft", "energy_above_hull_meV_per_atom": 47, "magnetic_order": "none"}, "notes_on_the_results": {"notes": ["Every transition is moved up by 0.66 eV, which makes the least direct gap 4.30 eV, as in HSE06. The band gap in HSE06 is 4.27 eV, and without phonons nothing is absorbed between the two.", "The transition across r²SCAN+rVV10's least direct gap, at a point near k = (0.21, 0.47, −0.39), is weak: its Kane energy 2|p|²/m is 0.39 eV, as a mean over polarisations. Several states lie at each end, and the Kane energy is summed over those at one end. The first transition at that point whose mean Kane energy is 1 eV or more lies 1.74 eV higher. But absorption is strong just above that gap, so the transition across the least direct gap doesn't describe the edge.", "Some polarisation reaches 1 per μm at 4.30 eV, and at 4.98 eV all of them do, a spread of 0.67 eV. The first polarisation lies along b and the last at 50° from c, 90° apart.", "Up to 11 eV, the mean ε₂, smoothed by 0.1 eV, has 5 peaks, of which the lowest in energy and the most prominent are 0.67 at 4.4 eV, 3.0 at 6.2 eV, 3.8 at 6.9 eV and 2.7 at 8.4 eV.", "Spin–orbit coupling, which is left out, narrows the least direct gap by 0.16 eV, and may move the onsets by as much."]}, "run_times": {"this_property": ["HSE06 single point with band energies (12 atoms, 18 k-points, bands at 10 k-points): 32 s on 16 vCPUs (Intel Xeon).", "r²SCAN+rVV10 single point with independent-particle optics (12 atoms, 48 k-points, 24-point k-mesh for the optics, 123 bands, k·p interpolation between the k-points): 74 s on 4 vCPUs (Intel Xeon).", "r²SCAN+rVV10 single point with independent-particle optics (12 atoms, 48 k-points, 1 k-point for the optics, 34 empty bands): 52 s on 4 vCPUs (Intel Xeon).", "Together these used 17 vCPU-minutes."]}}